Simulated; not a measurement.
{"property": "XPS core-level shifts at a defect", "host": "Hf₀.₅Zr₀.₅O₂ in hafnia's polar orthorhombic form, with Hf and Zr in alternate (001) planes", "formula": "HfZrO4", "space_group": "Pc", "defect": "Al on a site of Zr next to Ga on a site of Hf", "symbol": "Al_Zr–Ga_Hf(-2)", "charge": -2, "series": ["Core-level shifts of Al in Hf₀.₅Zr₀.₅O₂ in hafnia's polar orthorhombic form, with Hf and Zr in alternate (001) planes", "Core-level shifts of Ga in Hf₀.₅Zr₀.₅O₂ in hafnia's polar orthorhombic form, with Hf and Zr in alternate (001) planes", "Core-level shifts of the host's atoms around a guest on a site of Zr next to Ga on a site of Hf in Hf₀.₅Zr₀.₅O₂ in hafnia's polar orthorhombic form, with Hf and Zr in alternate (001) planes"], "method": "Every value is calculated by DFT, and not measured, in the plane-wave PAW program VASP 6.6.1. The cell has 144 sites, on a lattice from r²SCAN in our DFT code, with one mean-value k-point, a cutoff of 410 eV, a finer grid for the density than usual and the PAW files Al_GW, Ga_d_GW, Hf_sv_GW, O and Zr_sv. The start is the lowest state of this charge in an earlier search of many sites, shapes and spins, in r²SCAN and HSE06. Its relaxation is in the meta-GGA r²SCAN, as a closed shell. That state's bonds, charges and core levels are used to choose at most three atoms, within 5.5 Å of the defect. On that structure, r²SCAN, the screened hybrid HSE06 and the GGA PBEsol give each one's binding energy as the difference of two total energies (ΔSCF), without and with a whole core hole. Its electron leaves the cell, the valence electrons relax, and the atoms and the other core electrons are held. The hole has no spin, and there is no spin–orbit coupling. Such an energy holds a constant of the PAW file, so only its shift is given, from a reference in the same supercell. Our own code aligns each cell with the perfect one by its far atoms' core levels, and takes out the potential of a charged defect's images, as Kumagai and Oba's point charges (Phys. Rev. B 89, 195205) in the crystal's calculated static permittivity. Bader charges are from critic2, with the smooth valence density summed in the whole density's basins, so they can differ from all-electron ones. The warm-ups start from neutral atoms' density, which in a charged cell draws a harmless warning from VASP's mixer (BRMIX).", "definitions": "A positive shift is to a higher binding energy. It's that between two peaks of one sample, with one Fermi level, in the limit of few defects. A defect that moves the Fermi level also moves all the peaks together, which isn't counted. A charged defect's own potential is counted, with no screening by free carriers or by a nearby defect of the other sign. The initial-state part is from the Kohn–Sham core level in the ground state, and the screening part is the rest, which is negative where the electrons screen the hole better than at the reference. The final state is the one that an SCF with a closed shell reached, and there are no satellites, widths or intensities. Few atoms lie beside a dilute defect, so a shift doesn't show that its peak could be seen. A small v is a vacancy.", "lab_check": "This method missed its lab check, whose mark was a mean miss of 25%. On 36 shifts of a host's atom with one or two known bonds changed, r²SCAN's mean miss was 0.63 eV, or 56% of the measured shifts' mean size (59% in HSE06 and 52% in PBEsol). Of the 34 that were measured at 0.3 eV or more, it gave 33 the right sign and 1 almost no shift, but it gave the smaller shift of Si–H in silicon the wrong sign. All are lines of O, C, Si, Ge or As, so no metal's line was checked, and none was measured at a lone defect in a bulk crystal. They are of the same bond at a surface, at an interface or in a film, where its strain, screening and charge differ. Our shift was too large in 13 of the 14 where our defect was charged (mostly O–H), and too small in 15 of the 22 where it was neutral. On 6 shifts between two forms of a guest, mostly in heavily doped or implanted samples, r²SCAN's mean miss was 2.55 eV (89%), with every sign right. Most of that miss is from two shifts in SiO₂ between forms of opposite charge, which it made about 2.5 times too large.", "known_error": "In our tests in r²SCAN, a cell about twice as large moved 35 shifts at 16 charged defects by a mean 0.02 eV (1.5% of their mean size) and at most 0.08, and 12 shifts at 6 neutral ones by a mean 0.04 eV (6%) and at most 0.15, at a deep defect in silicon. A cutoff of 600 eV with harder PAW files for the light elements moved 20 shifts by a mean 0.01 eV (0.7%). Like atoms' core levels in the perfect cells differ by up to 0.04 eV, and mostly by under 0.01, so a shift of under 0.1 eV means little. Searching 61 defects again, with three times the random moves, found a lower state at 7 of their 183 stable charges (4%).", "notes": ["In our tests on a few gas molecules, the frozen core of this PAW file for Al put two Al 2p shifts a mean 0.15 eV (12%) off all-electron ΔSCF's in PySCF."], "lines": [{"line": "Al 2p", "atom": "Al1", "which": "the defect's own Al", "neighbours_in_r²SCAN": "6 O at 1.87 to 2.09 Å", "Bader_charge_in_r²SCAN_e": 2.53, "against": "the line of Al_Hf(-1) in the same crystal", "shift_eV": {"r²SCAN": -0.23, "HSE06": -0.24, "PBEsol": -0.22}, "agreement_between_methods": "The three methods agree on the sign. They span 0.02 eV, or 9% of their mean size.", "parts_in_r²SCAN_eV": {"initial_state": -0.26, "screening": 0.03}, "alignment_and_images_included_in_r²SCAN_eV": -0.2, "reference_sites_in_r²SCAN": [{"neighbours": "6 O at 1.89 to 2.12 Å", "Bader_charge_e": 2.53}]}, {"line": "Ga 2p", "atom": "Ga2", "which": "the defect's own Ga", "neighbours_in_r²SCAN": "5 O at 1.90 to 2.13 Å", "Bader_charge_in_r²SCAN_e": 1.94, "against": "the line of Ga_Hf(-1) in the same crystal", "shift_eV": {"r²SCAN": -0.08, "HSE06": -0.07, "PBEsol": -0.06}, "agreement_between_methods": "The three methods agree that it's within 0.1 eV of zero. They span 0.02 eV.", "parts_in_r²SCAN_eV": {"initial_state": -0.09, "screening": 0.01}, "alignment_and_images_included_in_r²SCAN_eV": -0.21, "reference_sites_in_r²SCAN": [{"neighbours": "6 O at 1.95 to 2.25 Å", "Bader_charge_e": 1.98}]}, {"line": "O 1s", "atom": "O3", "which": "the O whose bonds the defect changes most, or one of several such, which is on or near a site of its own, 1.9 Å from the nearest part of the defect", "neighbours_in_r²SCAN": "1 Al at 1.87 Å, 1 Ga at 1.91 Å and 1 Zr at 2.20 Å", "Bader_charge_in_r²SCAN_e": -1.43, "against": "the line of O on the same kind of site in the perfect crystal", "shift_eV": {"r²SCAN": -0.29, "HSE06": -0.32, "PBEsol": -0.28}, "shift_from_the_mean_line_of_all_its_sites_eV": {"r²SCAN": -0.51, "HSE06": -0.56, "PBEsol": -0.5}, "agreement_between_methods": "The three methods agree on the sign. They span 0.04 eV, or 13% of their mean size.", "parts_in_r²SCAN_eV": {"initial_state": -0.48, "screening": 0.19}, "alignment_and_images_included_in_r²SCAN_eV": -0.42, "reference_sites_in_r²SCAN": [{"share": 0.25, "neighbours": "2 Hf at 2.12 to 2.24 Å and 2 Zr at 2.15 to 2.26 Å", "Bader_charge_e": -1.34, "shift_from_the_mean_eV": 0.21}, {"share": 0.25, "neighbours": "2 Hf at 2.13 to 2.25 Å and 2 Zr at 2.13 to 2.26 Å", "Bader_charge_e": -1.35, "shift_from_the_mean_eV": 0.23}, {"share": 0.25, "neighbours": "2 Hf at 2.04 to 2.13 Å and 1 Zr at 2.17 Å", "Bader_charge_e": -1.33, "shift_from_the_mean_eV": -0.22}, {"is_this_atom's": true, "share": 0.25, "neighbours": "2 Zr at 2.04 to 2.16 Å and 1 Hf at 2.13 Å", "Bader_charge_e": -1.32, "shift_from_the_mean_eV": -0.22}]}], "structure_in_r²SCAN": {"shape": "One Al lies 0.33 Å from a 7-fold site of Zr, with 6 O at 1.87 to 2.09 Å. One Ga lies 0.55 Å from a 7-fold site of Hf, with 5 O at 1.90 to 2.13 Å. Those two atoms are 3.34 Å apart.", "largest_force_eV_per_Å": 0.03, "triplet_above_the_closed_shell_at_this_structure_and_k_point_eV": 4.57, "nearest_and_most_shifted_atoms": {"columns": "atom, x, y and z (Å from the defect's middle), Bader charge (e), and initial-state shift (eV; Al 2p, Ga 2p, O 1s and Zr 3d) from its own site in the perfect crystal, or for one of the defect's own atoms from its reference", "rows": ["Al1 -0.293 1.128 1.199 +2.53 -0.26", "Ga2 0.293 -1.128 -1.199 +1.94 -0.09", "O3 0.726 -0.245 0.434 -1.43 -0.48", "O4 -0.671 0.109 -2.275 -1.31 -0.17", "O5 -0.671 0.201 2.819 -1.42 -0.45", "O6 1.159 2.125 2.093 -1.43 -0.53", "O7 -1.860 0.265 0.357 -1.39 -0.42", "O8 1.915 -0.499 -2.232 -1.33 -0.18", "O9 -1.109 -2.360 -0.413 -1.33 -0.21", "O10 -1.378 2.503 2.232 -1.40 -0.32", "O11 -1.011 2.470 -0.236 -1.42 -0.65", "O12 1.463 -2.689 -0.343 -1.33 -0.20", "O13 1.399 -2.996 -2.920 -1.32 -0.77", "O14 1.672 2.379 -0.473 -1.28 -0.80", "O15 -1.482 -2.639 -2.976 -1.29 -0.67", "Zr16 2.512 -1.401 0.977 +2.66 -0.24", "Zr17 2.535 3.552 0.928 +2.67 -0.49"]}, "references": {"Al_Hf(-1)": "One Al lies on a 7-fold site of Hf, with 6 O at 1.89 to 2.12 Å.", "Ga_Hf(-1)": "One Ga lies on a 7-fold site of Hf, with 6 O at 1.95 to 2.25 Å."}, "primitive_cell_Å": ["0.0000 5.0511 0.0000", "-0.0077 0.0000 5.0781", "5.2654 0.0000 -0.0080"], "supercell_matrix": [[-2, 1, -1], [1, -2, -1], [-1, -2, 1]], "nearest_image_Å": 12.5}, "run_times": ["r²SCAN relaxation in VASP, with core levels and a triplet's single point, 3 runs (144 atoms): 773 to 952 s each on 16 vCPUs (AMD EPYC, Intel Xeon).", "r²SCAN relaxation of the perfect cell in VASP, with core levels (144 atoms): 273 s on 16 vCPUs (Intel Xeon).", "r²SCAN single point in VASP, and its Bader charges in critic2, 4 runs (144 atoms): 282 to 474 s each on 16 vCPUs (AMD EPYC, Intel Xeon).", "r²SCAN single points without a core hole and with each, in VASP, from a semilocal warm-up, 4 runs (144 atoms): 418 to 1,077 s each on 16 vCPUs (AMD EPYC, Intel Xeon).", "HSE06 single point without a core hole, in VASP, from a semilocal warm-up, 4 runs (144 atoms): 1,394 to 1,869 s each on 16 vCPUs (AMD EPYC, Intel Xeon).", "HSE06 single point with a core hole, in VASP, from a semilocal warm-up, 9 runs (144 atoms): 1,279 to 1,958 s each on 16 vCPUs (AMD EPYC, Intel Xeon).", "PBEsol single points without a core hole and with each, in VASP, from a semilocal warm-up, 4 runs (144 atoms): 252 to 733 s each on 16 vCPUs (AMD EPYC, Intel Xeon).", "PBEsol single point without a core hole, in VASP, from a semilocal warm-up (144 atoms): 182 s on 16 vCPUs (AMD EPYC)."]}